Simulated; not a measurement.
{"formula": "NaCl", "space_group": "Fm-3m", "property": "effective masses", "method": {"name": "r²SCAN without spin–orbit coupling or phonons, as the bare bands' conductivity masses, averaged over each edge's carriers at 300 K", "program": "The DFT code and BoltzTraP2 26.3.1"}, "notes": ["The distance to the next band is the least at one k-point, among the states within 0.1 eV of the edge.", "Spin–orbit coupling splits a degenerate valence top, and in our tests on nine cubic crystals made the holes' density-of-states mass 1.8 times lighter.", "The remaining notes are on the crystal's structure and ground state.", "The gap of a halide in r²SCAN is typically 25 to 35% too narrow, by our tests."], "caution": "Some of these results are doubtful; see the notes after them.", "values": {"electron_mass_mₑ": 0.41, "electron_density_of_states_mass_mₑ": 0.41, "effective_density_of_conduction_states_at_300_K_per_cm3": 6.5e+18, "conduction_bottom_at": "Γ", "distance_to_the_next_conduction_band_eV": "over 5", "hole_mass_mₑ": 3.1, "hole_density_of_states_mass_mₑ": 7.2, "effective_density_of_valence_states_at_300_K_per_cm3": 4.8e+20, "valence_top_at": "Γ", "distance_to_the_next_valence_band_eV": 0.0}, "structure": {"cell": {"a": 5.606}, "sites": [["Na", "4a", 0, 0, 0], ["Cl", "4b", 0.5, 0.5, 0.5]], "relaxed_in": "r²SCAN", "starting_structure": "a measured one from the Crystallography Open Database"}, "ground_state": {"method": "r²SCAN", "program": "dft", "energy_above_hull_meV_per_atom": 0, "magnetic_order": "none"}, "notes_on_the_results": {"notes": ["Electrons, whose edge lies at Γ: 0.41 mₑ in all directions. Their density-of-states mass, with all bands and valleys, is 0.41 mₑ. At the edge's own wavevector, the next band lies 5.76 eV higher. Among the states within 0.1 eV of the edge, that vertical distance falls to about 5.52 eV.", "Three bands meet at the valence top."], "on_the_method": {"known_error": "We have no test on bands as narrow as its holes', whose masses depend strongly on the functional, and whose real carriers often hop as small polarons, while in our tests the electrons' masses of 12 semiconductors were 8% off HSE06's."}}, "run_times": {"this_property": ["r²SCAN single point with band energies, 6 runs (2 atoms, 6×6×6 k-mesh): from 1 s (bands at 56 k-points) to 3 s (bands at 320 k-points) on 4 vCPUs, summing to 12 s.", "BoltzTraP2, band interpolation and Boltzmann transport (2 atoms, 4 bands, 288 irreducible k-points): 44 s on 4 vCPUs (AMD EPYC).", "Together these used 3.7 vCPU-minutes."]}}